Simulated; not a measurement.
{"formula": "NaPt(SO4)2", "space_group": "C2/m", "property": "effective masses", "method": {"name": "r²SCAN without spin–orbit coupling or phonons, as the bare bands' conductivity masses, averaged over each edge's carriers at 300 K", "program": "The DFT code and BoltzTraP2 26.3.1"}, "notes": ["A carrier's mass is the harmonic mean over directions.", "The distance to the next band is the least at one k-point, among the states within 0.1 eV of the edge.", "Spin–orbit coupling on its heavy atoms can change the masses markedly.", "The moments are held in their order, which a real crystal may have lost at 300 K. Another order, even of nearly the same energy, can halve or double a heavy mass.", "Values are capped at 50 mₑ. A heavier mass is only rough, and the interpolation's noise can make it far too light.", "The remaining notes are on the crystal's structure and ground state.", "The magnetic orders were compared without spin–orbit coupling, which is strong on Pt, and can change which is lowest.", "r²SCAN can choose the wrong magnetic order, or give one to a crystal that really has none."], "caution": "Some of these results are doubtful; see the notes after them.", "structure": {"cell": {"a": 8.41, "b": 5.134, "c": 7.152, "beta": 93.09}, "sites": [["Na", "2a", 0, 0, 0], ["Pt", "2c", 0, 0, 0.5], ["S", "4i", 0.3593, 0, 0.2851], ["O", "4i", 0.2714, 0, 0.4545], ["O", "4i", 0.2691, 0, 0.1085], ["O", "8j", 0.0307, 0.2623, 0.7131]], "relaxed_in": "r²SCAN", "starting_structure": "a calculated one from the Alexandria database"}, "values": {"electron_mass_mₑ": 3.7, "electron_masses_by_direction_mₑ": {"along b": 1.9, "along a": 3.6, "normal to the ab plane": "over 50"}, "electron_density_of_states_mass_mₑ": 7.4, "effective_density_of_conduction_states_at_300_K_per_cm3": 5.1e+20, "distance_to_the_next_conduction_band_of_its_spin_eV": 0.17, "hole_mass_mₑ": 9.0, "hole_masses_by_direction_mₑ": {"along b": 4.2, "along a": 11, "normal to the ab plane": "over 50"}, "hole_density_of_states_mass_mₑ": 9.4, "effective_density_of_valence_states_at_300_K_per_cm3": 7.2e+20, "distance_to_the_next_valence_band_of_its_spin_eV": 0.24}, "ground_state": {"method": "r²SCAN", "program": "dft", "energy_above_hull_meV_per_atom": 26, "magnetic_order": "antiferromagnetic"}, "notes_on_the_results": {"notes": ["Electrons: 1.91 mₑ along b, 3.58 along a and 820 normal to the ab plane, with a harmonic mean of 3.73. Their density-of-states mass, with all bands and valleys, is 7.45 mₑ. At the edge's own wavevector, the next band of its spin lies 0.37 eV higher. Among the states within 0.1 eV of the edge, that vertical distance falls to about 0.17 eV.", "Holes: 4.15 mₑ along b, 10.9 along a and 7000 normal to the ab plane, with a harmonic mean of 9.02. Their density-of-states mass, with all bands and valleys, is 9.39 mₑ. At the edge's own wavevector, the next band of its spin lies 0.30 eV lower. Among the states within 0.1 eV of the edge, that vertical distance falls to about 0.24 eV.", "The gap of these bands, 1.41 eV, is well under HSE06's, 2.72, so their edges may be other states than the real ones, or have other shapes.", "The magnetic cell is twice as large as the crystal's primitive cell. That folds the bands, so the next band can be the same one, brought from another wavevector.", "The remaining notes are on the crystal's structure and ground state.", "Without a U, the gap in r²SCAN of a compound with moments on an open d shell can be several times too narrow."], "on_the_method": {"known_error": "We have no test on magnets or on bands as narrow as its electrons' and holes', whose masses depend strongly on the functional, and whose real carriers often hop as small polarons."}}, "run_times": {"this_property": ["r²SCAN single point with band energies, 6 runs (24 atoms, 144 k-points, spin-polarised): from 19 s (bands at 2 k-points) to 2.0 min (bands at 320 k-points) on 16 vCPUs, summing to 5.5 min.", "BoltzTraP2, band interpolation and Boltzmann transport (24 atoms, 12 bands, 350 irreducible k-points): 5 s on 4 vCPUs (AMD EPYC).", "Together these used 88 vCPU-minutes."]}}